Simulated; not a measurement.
{"material": "amorphous SiO₂/largely crystalline HfO₂ with an oxide layer of 75% W and 25% Rb", "family": "dipole layers between amorphous silica and largely crystalline hafnia", "design": {"dopant": "W", "codopant": "Rb", "share": 25}, "added_cations_1e14_per_cm2": {"Rb": 1.81, "W": 5.44}, "method": "Learned potentials made this structure. NEP89 quenched the two films, and PET-MAD relaxed them, and then, with every mass set to 25 u, melted the middle of the stack at 5000 K, held it at 3200 K for 4.5 ps, cooled it to 1400 K in 9 ps and then to 100 K, and relaxed it. r²SCAN at 500 eV (PAW, Γ point, dipole correction) then relaxed it for up to 12 steps, towards 0.12 eV/Å. Atoms tagged 0 stayed where the potentials put them, and those tagged 2 moved as one body. The undoped stacks' and crystalline oxides' values were calculated beforehand in the DFT code, with the same PAW files. A threshold shift is the vacuum step of a blank, which is the same stack with a layer of HfO₂, less this stack's.", "check_against_measurements": "This method missed its check: for six elements, differences between mean shifts were 0.32 V off, where 0.25 was allowed and predicting no change gives 0.44. That supports a large change's direction, and not its size. The other quantities are unchecked. No measured shift was compared for Rb. No measured shift was compared for W.", "limits": "There is no silicon channel, gate metal or fixed charge, and the layer was put at the interface by hand. The potentials have no explicit long-range electrostatics. PET-MAD's energies favour large dipoles more than r²SCAN's do, so it probably exaggerates differences between layers. The slab's free faces can set its gap. The melt's height is fixed by an assumed volume for each oxide, which the added thickness mostly repeats.", "note": "This is one small glass. Its step scatters from glass to glass by 0.6 to 1.2 V, depending on the layer, so only the mean of many is a prediction. A state's shares are as the DFT code divides it among the atoms, and another division would give other shares.", "zero_of_the_shifts": "The blank only adds HfO₂ to HfO₂, which should shift nothing, yet its vacuum step lies 0.26 ± 0.05 V from that of the stack with no layer, for an unknown cause. So the zero of these shifts is unsure by about that much, and those from the blank were mostly more negative than the measured ones.", "threshold_shift_of_all_cells_V": {"mean": -0.943, "standard_error": 0.091, "cells": 125, "mean_from_the_stack_with_no_layer": -0.665}, "r2SCAN": {"vacuum_step_hafnia_less_silica_eV": -1.432, "slab_gap_eV": 1.737, "highest_filled_state_shares": {"O": 0.93, "Si": 0.06, "Hf": 0.0, "W": 0.0, "Rb": 0.01}, "lowest_empty_state_shares": {"O": 0.38, "Si": 0.0, "Hf": 0.04, "W": 0.58, "Rb": 0.0}, "threshold_shift_V": -0.185, "largest_force_left_eV_per_angstrom": 0.126, "dopants": {"Rb": {"effective_coordination_number": 5.23, "oxygen_bond_angstrom": 2.89, "share_of_its_oxygens_on_Si": 0.36, "share_of_its_oxygens_on_Hf": 0.18}, "W": {"effective_coordination_number": 3.99, "oxygen_bond_angstrom": 1.802, "share_of_its_oxygens_on_Si": 0.05, "share_of_its_oxygens_on_Hf": 0.45}}, "Si_O_Si_bridges": 47, "oxygens_on_one_Si": 2, "O_O_bonds": 0}, "structure_from_the_learned_potentials": {"cell_angstrom": [10.5, 10.5, 30.0], "elements": "O O O O Si O Si O O O O O Si O O Si Si Si O Si Si O O O Si O Si O O Si O O O Si O O O O O Si Si O O Si O O O O O Si Si O O O O O O Si Si O Si O O O Si Si O O Si O O Si O O Hf Hf O O O O O O O O O Hf Hf O Hf O Hf Hf Hf Hf O O Hf O Hf O O O O O O O O Hf Hf O Hf Hf Hf O O O Hf O O O O O O Hf O Hf O O O O O O Hf Hf O O O Hf O O O O Hf Hf O W O O Rb O O O O O O O O W O O W O W O Rb O O W O W O", "tags": "101100001101111010111001000011101101111100010001011101000000111001010010112112121122211212111222212212111212222211222221211211111212212111122212111111111111111111111111111", "positions_angstrom": [[2.491, 6.24, 10.054], [8.443, 6.073, 7.589], [7.95, 5.539, 10.059], [4.963, 7.531, 10.174], [9.724, 2.888, 8.07], [2.887, 0.908, 7.774], [4.263, 3.494, 6.742], [10.034, 6.24, 5.579], [0.805, 9.402, 9.79], [1.879, 0.046, 11.89], [4.219, 4.968, 6.075], [10.344, 6.537, 9.98], [3.494, 1.8, 9.003], [4.737, 4.982, 10.093], [1.204, 5.278, 12.057], [7.697, 0.242, 5.6], [1.38, 1.542, 11.421], [8.454, 5.959, 5.956], [7.406, 1.234, 10.99], [2.187, 4.211, 12.778], [5.042, 4.237, 11.521], [3.634, 6.554, 7.937], [2.22, 6.694, 5.773], [10.261, 1.452, 11.35], [1.938, 1.7, 6.688], [7.77, 4.581, 5.365], [6.352, 8.117, 5.859], [4.83, 7.526, 5.715], [8.782, 5.886, 12.668], [5.777, 1.2, 10.942], [8.618, 3.485, 11.466], [3.028, 2.708, 5.986], [8.904, 8.849, 8.823], [9.188, 5.708, 9.05], [8.655, 2.882, 6.883], [9.076, 1.974, 9.213], [6.112, 7.551, 16.293], [3.746, 4.542, 12.492], [2.285, 1.92, 10.104], [8.824, 2.048, 10.812], [7.491, 9.409, 8.243], [9.236, 10.458, 5.156], [0.541, 7.594, 7.674], [1.978, 9.284, 10.867], [6.641, 9.567, 5.127], [3.904, 3.24, 8.335], [10.012, 4.357, 8.705], [6.39, 9.609, 9.442], [6.643, 8.289, 7.442], [4.008, 6.337, 9.532], [8.013, 5.021, 11.637], [3.387, 9.38, 10.065], [7.672, 0.173, 7.234], [1.587, 7.908, 11.672], [0.144, 10.117, 7.441], [0.609, 8.67, 5.272], [5.844, 3.1, 6.571], [0.024, 8.908, 8.522], [0.727, 7.261, 6.073], [7.322, 1.73, 5.048], [1.175, 6.464, 10.939], [1.782, 2.678, 12.493], [5.197, 2.602, 11.556], [1.306, 0.767, 5.516], [0.179, 10.134, 5.811], [5.029, 9.175, 10.262], [0.671, 2.4, 7.489], [6.411, 4.842, 12.104], [3.73, 6.478, 6.34], [7.495, 7.1, 5.313], [4.905, 1.198, 9.53], [7.357, 3.101, 5.954], [7.529, 5.382, 21.021], [10.254, 0.387, 19.474], [7.415, 7.17, 24.524], [1.156, 3.698, 20.835], [2.173, 0.58, 18.763], [8.563, 1.921, 24.952], [7.521, 1.943, 21.258], [8.889, 3.672, 23.139], [2.332, 5.525, 20.988], [10.297, 1.995, 21.373], [3.313, 5.417, 24.95], [0.916, 3.668, 22.946], [0.876, 8.92, 24.905], [1.241, 0.154, 20.853], [8.952, 2.017, 19.841], [8.564, 8.919, 24.952], [6.382, 3.678, 20.843], [6.164, 3.673, 22.94], [4.172, 8.738, 19.385], [3.76, 2.025, 19.532], [1.176, 7.184, 20.767], [7.416, 3.671, 24.526], [3.319, 8.924, 24.949], [6.123, 8.922, 24.894], [4.755, 8.923, 23.419], [4.147, 9.332, 17.334], [10.007, 8.921, 23.43], [3.318, 1.921, 24.948], [10.35, 8.846, 21.117], [3.635, 3.671, 23.131], [2.938, 5.331, 17.38], [0.438, 9.022, 17.977], [2.676, 7.21, 19.007], [3.639, 7.171, 23.139], [2.538, 3.67, 19.343], [4.754, 1.923, 23.419], [7.418, 0.17, 24.526], [0.874, 1.922, 24.907], [10.006, 1.922, 23.431], [2.168, 3.669, 24.529], [6.369, 0.195, 20.826], [0.272, 6.501, 18.968], [8.888, 7.174, 23.134], [6.118, 5.422, 24.896], [2.168, 7.171, 24.53], [6.165, 7.169, 22.938], [0.917, 7.174, 22.945], [4.993, 5.398, 21.284], [3.638, 0.174, 23.132], [5.312, 6.747, 19.106], [2.415, 8.999, 20.663], [2.173, 0.17, 24.531], [7.761, 0.423, 19.293], [6.595, 7.27, 20.891], [7.81, 5.823, 17.74], [2.316, 1.844, 21.029], [5.002, 1.981, 21.255], [0.871, 5.425, 24.898], [7.648, 9.117, 21.217], [8.561, 5.424, 24.949], [4.752, 5.42, 23.421], [3.828, 5.282, 19.573], [6.122, 1.924, 24.893], [6.341, 8.785, 19.061], [10.278, 5.47, 21.257], [8.95, 5.272, 19.515], [5.047, 8.752, 21.266], [8.891, 0.171, 23.14], [0.917, 0.17, 22.95], [6.166, 0.17, 22.939], [8.885, 9.227, 19.523], [10.002, 5.424, 23.425], [8.317, 7.259, 19.722], [0.847, 0.177, 17.517], [1.504, 2.539, 16.842], [4.524, 0.407, 15.017], [7.339, 5.432, 14.838], [10.274, 3.619, 19.364], [8.408, 0.681, 14.279], [4.743, 0.191, 19.537], [1.719, 7.506, 16.168], [9.895, 2.915, 15.171], [6.832, 0.317, 16.62], [5.042, 3.665, 19.304], [7.776, 3.57, 19.287], [7.004, 7.464, 17.77], [4.308, 1.765, 17.425], [1.936, 4.29, 14.418], [4.962, 0.307, 16.665], [5.292, 10.22, 11.548], [8.224, 1.354, 15.835], [0.301, 5.184, 16.734], [3.034, 8.776, 14.15], [8.377, 8.605, 17.525], [9.663, 1.045, 17.068], [0.816, 3.71, 15.775], [7.353, 2.839, 15.747], [1.6, 6.475, 17.527], [1.616, 10.446, 16.001]]}, "structure_after_r2SCAN": {"cell_angstrom": [10.5, 10.5, 30.0], "elements": "O O O O Si O Si O O O O O Si O O Si Si Si O Si Si O O O Si O Si O O Si O O O Si O O O O O Si Si O O Si O O O O O Si Si O O O O O O Si Si O Si O O O Si Si O O Si O O Si O O Hf Hf O O O O O O O O O Hf Hf O Hf O Hf Hf Hf Hf O O Hf O Hf O O O O O O O O Hf Hf O Hf Hf Hf O O O Hf O O O O O O Hf O Hf O O O O O O Hf Hf O O O Hf O O O O Hf Hf O W O O Rb O O O O O O O O W O O W O W O Rb O O W O W O", "tags": "101100001101111010111001000011101101111100010001011101000000111001010010112112121122211212111222212212111212222211222221211211111212212111122212111111111111111111111111111", "positions_angstrom": [[2.52, 6.338, 10.078], [8.443, 6.073, 7.589], [7.957, 5.568, 10.06], [4.983, 7.57, 10.164], [9.724, 2.888, 8.07], [2.887, 0.908, 7.774], [4.263, 3.494, 6.742], [10.034, 6.24, 5.579], [0.824, 9.423, 9.776], [1.851, 0.084, 11.906], [4.219, 4.968, 6.075], [10.353, 6.565, 9.942], [3.479, 1.81, 9.005], [4.747, 5.012, 10.067], [1.179, 5.253, 11.956], [7.697, 0.242, 5.6], [1.385, 1.594, 11.447], [8.454, 5.959, 5.956], [7.414, 1.263, 10.989], [2.198, 4.271, 12.732], [5.061, 4.284, 11.501], [3.634, 6.554, 7.937], [2.22, 6.694, 5.773], [10.267, 1.524, 11.383], [1.938, 1.7, 6.688], [7.77, 4.581, 5.365], [6.352, 8.117, 5.859], [4.83, 7.526, 5.715], [8.789, 5.965, 12.642], [5.788, 1.239, 10.939], [8.604, 3.537, 11.451], [3.028, 2.708, 5.986], [8.903, 8.85, 8.824], [9.188, 5.712, 9.044], [8.655, 2.882, 6.883], [9.09, 1.985, 9.228], [5.978, 8.789, 16.104], [3.75, 4.584, 12.446], [2.288, 1.957, 10.124], [8.824, 2.095, 10.824], [7.491, 9.409, 8.243], [9.236, 10.458, 5.156], [0.541, 7.594, 7.674], [1.953, 9.301, 10.9], [6.641, 9.567, 5.127], [3.904, 3.24, 8.335], [10.012, 4.357, 8.705], [6.386, 9.64, 9.436], [6.643, 8.289, 7.442], [4.024, 6.375, 9.526], [8.013, 5.068, 11.648], [3.387, 9.406, 10.143], [7.672, 0.173, 7.234], [1.524, 7.938, 11.7], [0.144, 10.117, 7.441], [0.609, 8.67, 5.272], [5.844, 3.1, 6.571], [0.024, 8.908, 8.522], [0.727, 7.261, 6.073], [7.322, 1.73, 5.048], [1.166, 6.504, 10.918], [1.806, 2.717, 12.543], [5.23, 2.654, 11.534], [1.306, 0.767, 5.516], [0.179, 10.134, 5.811], [5.037, 9.21, 10.275], [0.671, 2.4, 7.489], [6.406, 4.922, 12.102], [3.73, 6.478, 6.34], [7.495, 7.1, 5.313], [4.883, 1.199, 9.548], [7.357, 3.101, 5.954], [7.46, 6.758, 20.838], [10.194, 1.79, 19.285], [7.367, 8.54, 24.352], [1.087, 5.059, 20.656], [2.13, 1.702, 18.645], [8.515, 3.291, 24.779], [7.453, 3.299, 21.113], [8.841, 5.042, 22.966], [2.271, 6.885, 20.828], [10.239, 3.361, 21.209], [3.265, 6.787, 24.777], [0.868, 5.038, 22.774], [0.828, 10.29, 24.732], [1.171, 1.477, 20.675], [8.876, 3.379, 19.708], [8.516, 10.289, 24.78], [6.312, 5.041, 20.676], [6.116, 5.043, 22.767], [4.075, 10.113, 19.234], [3.682, 3.373, 19.361], [1.097, 8.519, 20.567], [7.368, 5.041, 24.353], [3.271, 10.294, 24.776], [6.075, 10.292, 24.721], [4.707, 10.293, 23.246], [4.051, 10.607, 17.164], [9.959, 10.291, 23.257], [3.27, 3.291, 24.775], [10.295, 10.212, 20.917], [3.587, 5.041, 22.958], [3.103, 6.742, 17.214], [0.236, 10.264, 17.977], [2.578, 8.56, 18.837], [3.591, 8.541, 22.966], [2.458, 5.045, 19.147], [4.706, 3.293, 23.246], [7.37, 1.539, 24.353], [0.826, 3.292, 24.734], [9.958, 3.292, 23.258], [2.12, 5.039, 24.356], [6.316, 1.551, 20.643], [0.258, 7.683, 18.726], [8.84, 8.544, 22.961], [6.07, 6.792, 24.724], [2.12, 8.541, 24.357], [6.117, 8.539, 22.765], [0.869, 8.544, 22.772], [4.936, 6.739, 21.119], [3.59, 1.544, 22.959], [5.251, 8.099, 18.936], [2.371, 10.316, 20.561], [2.125, 1.54, 24.358], [7.695, 1.798, 19.111], [6.575, 8.669, 20.72], [7.738, 7.155, 17.568], [2.234, 3.191, 20.813], [4.93, 3.324, 21.073], [0.823, 6.795, 24.725], [7.608, 10.491, 21.03], [8.513, 6.794, 24.776], [4.704, 6.79, 23.248], [3.782, 6.636, 19.424], [6.074, 3.294, 24.72], [6.288, 10.115, 18.898], [10.213, 6.844, 21.079], [8.871, 6.624, 19.339], [5.004, 10.146, 21.087], [8.843, 1.541, 22.967], [0.869, 1.54, 22.777], [6.118, 1.54, 22.767], [8.819, 10.588, 19.271], [9.954, 6.794, 23.252], [8.296, 8.625, 19.534], [0.754, 1.37, 17.393], [1.159, 3.53, 16.979], [4.366, 1.705, 14.876], [7.197, 6.552, 14.637], [10.195, 4.971, 19.199], [8.017, 2.063, 14.106], [4.72, 1.559, 19.287], [1.59, 8.772, 16.029], [9.707, 4.041, 15.148], [6.622, 1.571, 16.513], [4.966, 5.004, 19.142], [7.698, 4.923, 19.136], [6.881, 8.77, 17.58], [4.087, 3.133, 17.241], [1.963, 4.587, 14.353], [4.769, 1.649, 16.537], [5.321, 10.254, 11.568], [8.035, 2.587, 15.73], [0.507, 6.291, 16.422], [3.453, 9.68, 14.214], [8.231, 9.921, 17.297], [9.516, 2.032, 16.797], [0.728, 4.635, 15.708], [7.239, 4.113, 15.876], [1.606, 7.684, 17.344], [1.574, 11.531, 15.926]]}, "run_times": ["melt and quench of 2 cells with the learned potential PET-MAD, 64 runs (171 atoms): 2,789 to 5,677 s each on 4 vCPUs (AMD EPYC, Intel Xeon).", "r²SCAN relaxation, 128 runs (171 atoms): 146 to 1,477 s each on 16 vCPUs (AMD EPYC, Intel Xeon).", "HSE06 single point, 4 runs (171 atoms): 483 to 1,180 s each on 16 vCPUs (AMD EPYC, Intel Xeon)."]}